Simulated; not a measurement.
{"formula": "MgHgSe2", "space_group": "P3m1", "property": "Seebeck coefficient against doping and temperature", "of": {"carriers": "holes"}, "method": {"name": "Boltzmann equation at a constant relaxation time, on r²SCAN's bands with spin–orbit coupling and without rVV10", "program": "The DFT code and BoltzTraP2 26.3.1", "known_error": "In our tests on 18 doped crystals with gaps under 1 eV in r²SCAN, it missed 76 measured coefficients by 24 μV/K in the median, and nine in ten by under 100."}, "notes": ["BoltzTraP2 interpolated the bands from 145 k-points that symmetry leaves distinct, and misses further points near the edges by about 1 meV.", "Each mass is that of one parabolic band with as many holes and the same conductivity or Seebeck coefficient. Those are of the holes alone, and count the undoped crystal's own among them.", "The values without an axis are for grains of all orientations side by side.", "While one sign of carrier conducts, the coefficient depends on how the relaxation time changes with energy, and not on its length. The second set of values has scattering in proportion to the density of states, which in doped crystals missed measurements by more, nearly always falling short, and sometimes had the wrong sign.", "Doping only moves the Fermi level in the static crystal's bands, which is crude at 10²¹ per cm³. Phonon drag and polarons are left out, and whether the crystal can be so doped or so heated isn't calculated.", "The remaining notes are on the crystal's structure and ground state.", "Without spin–orbit coupling, a narrow gap in r²SCAN+rVV10 of a compound of Sb, Te, Hg or Tl can be too wide as well as too narrow."], "caution": "Some of these results are doubtful; see the notes after them.", "structure": {"cell": {"a": 4.279, "c": 6.94}, "sites": [["Mg", "1a", 0, 0, 0], ["Hg", "1b", "1/3", "2/3", 0.4892], ["Se", "1a", 0, 0, 0.6283], ["Se", "1b", "1/3", "2/3", 0.106]], "relaxed_in": "r²SCAN+rVV10", "starting_structure": "a calculated one from the Open Quantum Materials Database"}, "values": {"net_doping_per_cm3": [1e+18, 1e+19, 1e+20, 1e+21], "seebeck_coefficient_microvolt_per_K": {"300 K": [464, 277, 142, 49], "600 K": [597, 415, 234, 91], "900 K": [-27, 458, 291, 125]}, "seebeck_coefficient_with_scattering_by_density_of_states_microvolt_per_K": {"300 K": [353, 166, 55, 29], "600 K": [198, 297, 139, 56], "900 K": [-390, -78, 194, 80]}, "seebeck_coefficient_by_axis_microvolt_per_K": {"a": {"300 K": [461, 274, 141, 50], "600 K": [599, 414, 234, 91], "900 K": [31, 462, 291, 124]}, "c": {"300 K": [507, 316, 152, 41], "600 K": [574, 421, 232, 88], "900 K": [-291, 405, 291, 137]}}, "conductivity_over_relaxation_time_1e18_per_ohm_m_s": {"300 K": [0.04, 0.37, 2.9, 24], "600 K": [0.029, 0.28, 2.7, 23], "900 K": [0.079, 0.26, 2.5, 23]}, "conductivity_over_relaxation_time_by_axis_1e18_per_ohm_m_s": {"a": {"300 K": [0.056, 0.52, 3.9, 33], "600 K": [0.04, 0.39, 3.7, 32], "900 K": [0.097, 0.36, 3.4, 31]}, "c": {"300 K": [0.0073, 0.073, 0.69, 5.0], "600 K": [0.0067, 0.064, 0.62, 5.0], "900 K": [0.043, 0.063, 0.57, 5.0]}}, "undoped_seebeck_coefficient_microvolt_per_K": {"600 K": -426, "900 K": -285}, "undoped_seebeck_coefficient_with_scattering_by_density_of_states_microvolt_per_K": {"600 K": -510, "900 K": -331}, "undoped_seebeck_coefficient_by_axis_microvolt_per_K": {"a": {"600 K": -395, "900 K": -260}, "c": {"600 K": -531, "900 K": -368}}, "undoped_conductivity_over_relaxation_time_1e18_per_ohm_m_s": {"600 K": 0.009, "900 K": 0.13}, "undoped_conductivity_over_relaxation_time_by_axis_1e18_per_ohm_m_s": {"a": {"600 K": 0.01, "900 K": 0.14}, "c": {"600 K": 0.0063, "900 K": 0.088}}, "undoped_carriers_of_each_sign_per_cm3": {"600 K": 3.2e+16, "900 K": 5.1e+17}, "fermi_level_below_the_valence_band_top_eV": {"300 K": [-0.07, -0.01, 0.07, 0.26], "600 K": [-0.22, -0.1, 0.03, 0.25], "900 K": [-0.38, -0.22, -0.03, 0.23]}, "conductivity_mass_in_electron_masses": {"300 K": [0.71, 0.76, 0.99, 1.2], "600 K": [0.98, 0.99, 1.1, 1.2], "900 K": [1.1, 1.1, 1.1, 1.2]}, "seebeck_mass_in_electron_masses": {"300 K": [0.8, 0.85, 1.2, 1.7], "600 K": [1.2, 1.3, 1.4, 1.6], "900 K": [1.4, 1.4, 1.5, 1.6]}, "highest_power_factor_over_relaxation_time_1e10_W_per_m_K2_s": {"300 K": 6.8, "600 K": 20, "900 K": 36}, "doping_at_that_power_factor_per_cm3": {"300 K": 3e+20, "600 K": 6e+20, "900 K": 8e+20}, "seebeck_coefficient_at_that_power_factor_microvolt_per_K": {"300 K": 97, "600 K": 122, "900 K": 140}, "with_a_coefficient_of_at_least_100_microvolt_per_K": {"highest_power_factor_over_relaxation_time_1e10_W_per_m_K2_s": {"300 K": 6.8}, "doping_at_that_power_factor_per_cm3": {"300 K": 3e+20}, "seebeck_coefficient_at_that_power_factor_microvolt_per_K": {"300 K": 100}}, "gap_of_these_bands_eV": 0.62}, "ground_state": {"method": "r²SCAN+rVV10", "program": "dft", "energy_above_hull_meV_per_atom": 38, "magnetic_order": "none"}, "notes_on_the_results": {"notes": ["The undoped crystal's own electrons and holes change the coefficient by 10 μV/K or more up to 10¹⁸ per cm³ at 600 K and up to 10¹⁹ at 900 K, and the second set's often at heavier doping and lower temperature too. Those values, of which some even have their sign reversed, hang on the gap, and on giving electrons and holes the same relaxation time. r²SCAN usually makes a gap too narrow. HSE06 gives these bands a gap of 1.03 eV.", "The bands have a gap of 0.62 eV, against a gap of 0.71 eV without spin–orbit coupling.", "Within 0.3 eV of their top, the valence bands have maxima at Γ (one valley) and at Γ (one valley, 0.11 eV lower).", "The undoped values hang on the gap, and the coefficient above all on the assumption that electrons and holes have the same relaxation time. At 600 K they hold only for a perfect crystal, since a real one's defects can outnumber so few carriers. At 300 K the gap is too wide for the sums to give them.", "The highest power factor is sought among the dopings of 10¹⁷ to 10²¹ per cm³ that give the coefficient the carriers' own sign, and leave the Fermi level within 0.5 eV of the gap. At 300 K its coefficient is under 100 μV/K in size, so the carriers' own conduction of heat would leave a poor thermoelectric."]}, "run_times": {"this_property": ["r²SCAN single point, 2 runs (4 atoms): 5 s (108 k-points) and 10 s (450 k-points) on 4 vCPUs (AMD EPYC).", "r²SCAN single point with band energies, 2 runs (4 atoms, 243 k-points): 5 s (bands at 4 k-points) and 13 s (bands at 173 k-points) on 4 vCPUs (AMD EPYC).", "r²SCAN+SOC single point with band energies, 2 runs (4 atoms, 240 k-points): 9 s (bands at 54 k-points) and 12 s (bands at 56 k-points) on 16 vCPUs (AMD EPYC).", "r²SCAN+SOC single point with band energies, 2 runs (4 atoms, 240 k-points): 15 s (bands at 18 k-points) and 19 s (bands at 41 k-points) on 4 vCPUs (AMD EPYC).", "BoltzTraP2, band interpolation and Boltzmann transport (4 atoms, 8 bands, 145 irreducible k-points): 15 s on 4 vCPUs (AMD EPYC).", "BoltzTraP2, band interpolation and search for valleys (4 atoms, 8 bands, 145 irreducible k-points): 16 s on 4 vCPUs (AMD EPYC).", "Together these used 12 vCPU-minutes."]}}